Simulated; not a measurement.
{"formula": "Ba3In3Ga2", "space_group": "P6_3/mmc", "property": "relaxed structure and formation energy", "method": {"name": "r²SCAN", "program": "dft", "known_error": "On alloys and other crystals with few anions or none in our tests, it missed measured formation enthalpies by 0.05 eV per atom and volumes by 1.5% on average. Its competing phases and elements may have used any of our builds. Put on one zero, their energies agreed within 0.13 meV per atom in nine of ten, but about one magnetic run in fifty ended in another state."}, "notes": ["A learned potential took the relaxation's first steps, and DFT finished it. No distortion of lower symmetry was looked for, except any that an order of spins or orbitals brings, so the crystal may be unstable against one.", "The hull is built from a list of measured and predicted phases of these elements, in the same method. Most of those were relaxed by a learned potential and then loosely by DFT, which in a few left the potential's cell as it was.", "The states at the Fermi level are averaged over about 0.1 eV.", "A label such as Ba1 counts that element's sites, in the structure's order.", "The formation energy is relative to bcc Ba, tetragonal In and α-Ga.", "Our list of phases has no other structure of this formula, so none was compared."], "structure": {"cell": {"a": 6.236, "c": 15.016}, "sites": [["Ba", "2a", 0, 0, 0], ["Ba", "4f", "1/3", "2/3", 0.1221], ["In", "6h", 0.838, 0.676, 0.25], ["Ga", "4f", "1/3", "2/3", 0.6031]], "relaxed_in": "r²SCAN", "before_relaxation": {"source": "a guess, made by putting other elements into another crystal's structure, and relaxing or resizing it with learned potentials", "space_group": "P6_3/mmc", "cell": {"a": 6.24, "c": 14.939}, "sites": [["Ba", "2a", 0, 0, 0], ["Ba", "4f", "1/3", "2/3", 0.12], ["In", "6h", 0.8372, 0.6744, 0.25], ["Ga", "4f", "1/3", "2/3", 0.6027]]}}, "values": {"formation_energy_eV_per_atom": -0.538, "energy_above_hull_meV_per_atom": 69, "cohesive_energy_eV_per_atom": 2.91, "band_gap_eV": 0.0, "states_at_fermi_level_per_eV_per_atom": 0.46, "unenhanced_sommerfeld_coefficient_mJ_per_K2_per_mol_of_atoms": 1.09, "density_g_per_cm3": 5.88, "volume_Å3_per_atom": 31.61, "magnetic_order": "none", "dimensions_of_bonding": 3, "is_polar": false, "nearest_neighbours_Å": {"In–Ga": 2.88, "Ba–Ga": 3.38}, "neighbours": {"Ba1": "6 Ga at 3.92 Å, 6 Ba at 4.04 Å and 6 In at 4.14 Å", "Ba2": "4 Ga (1 at 3.38 and 3 at 3.61 Å), 6 In at 3.66 Å and 4 Ba (1 at 3.84 and 3 at 4.04 Å)", "In": "2 Ga at 2.88 Å, 4 In (2 at 3.03 and 2 at 3.21 Å) and 6 Ba (4 at 3.66 and 2 at 4.14 Å) [icosahedron]", "Ga": "3 In at 2.88 Å and 7 Ba (1 at 3.38, 3 at 3.61 and 3 at 3.92 Å)"}, "lowest_mixture_of_other_formulas": [{"formula": "BaGa2", "space_group": "P6/mmm", "share_of_atoms": 0.375, "formation_energy_eV_per_atom": -0.577, "structure_is_from": "the Materials Project"}, {"formula": "BaIn2", "space_group": "Imma", "share_of_atoms": 0.375, "formation_energy_eV_per_atom": -0.655, "structure_is_from": "the Materials Project"}, {"formula": "BaIn", "space_group": "Cmcm", "share_of_atoms": 0.25, "formation_energy_eV_per_atom": -0.579, "structure_is_from": "the Materials Project"}], "energy_above_that_mixture_meV_per_atom": 69}, "notes_on_the_results": {"notes": ["The relaxed crystal is itself among the listed phases, one built by analogy with a form of Ba₃Ga₂Al₃.", "No moments survive from a start with parallel spins."]}, "run_times": {"relaxation_and_ground_state": ["The learned potential PET-MAD, first guess at the structure, which DFT may not use (16 atoms): 9 s on 4 vCPUs (AMD EPYC).", "r²SCAN single point, 2 runs (16 atoms): 21 s (108 k-points, light settings) and 47 s (32 k-points, spin-polarised) on 4 vCPUs (Intel Xeon).", "r²SCAN single point, 2 runs (16 atoms): 11 s (108 k-points, spin-polarised, light settings) and 18 s (256 k-points) on 16 vCPUs (Intel Xeon).", "r²SCAN relaxation, 2 runs (16 atoms, 5 steps): 14 s (108 k-points) and 17 s (256 k-points) on 16 vCPUs (Intel Xeon).", "r²SCAN single point with band energies (16 atoms, 147 k-points, bands at 72 k-points): 23 s on 16 vCPUs (Intel Xeon).", "Together these used 27 vCPU-minutes."]}}